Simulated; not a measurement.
{"formula": "PbCl2", "space_group": "Pnma", "property": "relaxed structure and ground state", "method": {"name": "revPBE", "program": "dft", "in_general": "The crystal is relaxed with density functional theory in a plane-wave PAW code, using revPBE, a GGA functional, with spin. DFT starts from a learned potential's guess (PET-MAD or PET-OMat) where that lies near the starting structure, and from the starting structure too where the guess goes far. A few collinear magnetic orders are tried wherever a moment survives, and the relaxation keeps the starting symmetry unless such an order lowers it. All this is at 0 K, for perfectly ordered crystals, without zero-point energy, spin–orbit coupling, a Hubbard U or long-range dispersion forces."}, "caution": "Some of these results are doubtful; see the notes after them.", "structure": {"cell": {"a": 7.725, "b": 4.465, "c": 15.082}, "sites": [["Pb", "4c", 0.2497, 0.25, 0.0005], ["Cl", "4c", -0.082, 0.25, 0.9013], ["Cl", "4c", 0.085, 0.25, 0.4018]], "relaxed_in": "revPBE", "starting_structure": "a measured one from the Crystallography Open Database", "before_relaxation": {"space_group": "Pnma", "cell": {"a": 7.608, "b": 4.525, "c": 9.03}, "sites": [["Pb", "4c", 0.2383, 0.25, 0.0956], ["Cl", "4c", 0.0232, 0.25, 0.837], ["Cl", "4c", 0.139, 0.25, 0.4258]]}}, "values": {"volume_Å3_per_atom": 43.35, "density_g_per_cm3": 3.55, "formation_energy_eV_per_atom": -1.153, "band_gap_eV": 3.17, "magnetic_order": "none"}, "measured": ["The calculation began from the structure of COD 9009195 (Wyckoff, Crystal Structures, volume 1, 1963)."], "notes_on_the_results": {"notes": ["Relaxed PbCl₂: space group Pnma, which is within 0.1 Å of space group Cmce, 12 atoms in the primitive cell, 43.35 Å³ per atom, 3.55 g/cm³", "Neighbours: Pb has 6 Cl (3 at 2.97 and 3 at 2.98 Å) [PbCl₆ octahedron, angles 83 to 98°]. Cl1 has 3 Pb (1 at 2.97 and 2 at 2.98 Å). Cl2 has 3 Pb (2 at 2.97 and 1 at 2.98 Å).", "The strongest bonds, judged by their lengths, form layers, and the shortest contact between those is Cl–Cl at 5.09 Å.", "DFT ends in this structure from a learned potential's guess, which lay near the starting structure.", "Formation energy: −1.153 eV per atom, from fcc Pb (space group Fm-3m) and Cl₂ molecules.", "Magnetism: no moments survive from a start with parallel spins.", "Band gap (revPBE): 3.17 eV. Whether it is direct is left open, since the calculated cell is nearly 2 copies of a smaller one, whose bands it folds together. Spin–orbit coupling, which is left out, may narrow this gap. In our tests on 186 insulators with lead, pooled over methods from PBE and r²SCAN to hybrids and G₀W₀, it took 0.3 eV off the gap in the median, and up to 1.4."], "on_the_method": {"caveats": ["Whether it is direct is left open, since the calculated cell is nearly 2 copies of a smaller one, whose bands it folds together. Spin–orbit coupling, which is left out, may narrow this gap. In our tests on 186 insulators with lead, pooled over methods from PBE and r²SCAN to hybrids and G₀W₀, it took 0.3 eV off the gap in the median, and up to 1.4."]}}, "run_times": {"this_calculation": ["revPBE single point (12 atoms, 45 k-points, spin-polarised): 10 s on 4 vCPUs (AMD EPYC).", "revPBE relaxation, unconverged (12 atoms, 45 k-points, 30 steps): 1.8 min on 4 vCPUs (AMD EPYC).", "revPBE relaxation (12 atoms, 24 k-points, 2 steps): 8 s on 4 vCPUs (AMD EPYC).", "revPBE relaxation (12 atoms, 80 k-points, 2 steps): 8 s on 16 vCPUs (AMD EPYC).", "revPBE single point with band energies, 2 runs (12 atoms, 24 k-points): 8 s (bands at 11 k-points) and 14 s (bands at 31 k-points) on 4 vCPUs (AMD EPYC).", "Together these used 12 vCPU-minutes."]}}